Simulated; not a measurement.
{"formula": "Ti2RhPtGa2", "space_group": "P-6m2", "property": "plasma frequency and Fermi velocity", "method": {"name": "r²SCAN", "program": "The DFT code and BoltzTraP2 26.3.1", "known_error": "In our tests on 28 metals, its plasma frequencies missed the measured ones by 13% in the median and were mostly too high, most of all in the magnets Fe and FeSn, at 1.7 and 2.6 times the measured."}, "notes": ["BoltzTraP2 interpolated the bands from 3749 irreducible k-points. The sums over the Fermi surface are at 300 K, without spin–orbit coupling, averaged over magnetic domains. The plasma frequency is Drude's, unscreened. All electrons are taken to have one mean free path λ, which isn't calculated. Correlations that make electrons heavier are left out.", "These are the figures of the magnetic order that is given, and can change much with that order."], "caution": "The crystal's structure or ground state is in some doubt; see the notes after the results.", "structure": {"cell": {"a": 4.365, "c": 5.439}, "sites": [["Ti", "2g", 0, 0, 0.2388], ["Rh", "1c", "1/3", "2/3", 0], ["Pt", "1f", "2/3", "1/3", 0.5], ["Ga", "1d", "1/3", "2/3", 0.5], ["Ga", "1e", "2/3", "1/3", 0]], "relaxed_in": "r²SCAN", "starting_structure": "a calculated one from the Open Quantum Materials Database"}, "values": {"plasma_frequency_eV": 4.01, "rms_fermi_velocity_1e5_m_per_s": 3.83, "resistivity_times_mean_free_path_1e-16_ohm_m2": 13.4, "lowest_plasma_frequency_eV": 3.54, "highest_plasma_frequency_eV": 4.8, "resistivity_times_mean_free_path_along_best_axis_1e-16_ohm_m2": 9.23, "resistivity_times_mean_free_path_along_worst_axis_1e-16_ohm_m2": 17.2}, "ground_state": {"method": "r²SCAN", "program": "dft", "energy_above_hull_meV_per_atom": 27, "magnetic_order": "antiferromagnetic"}, "notes_on_the_results": {"notes": ["The plasma frequency is 3.54 eV in the ab plane and 4.80 along c, with a root mean square of 4.01. On their own k-mesh, these sums have 0.63 states per eV and atom at the Fermi level.", "The resistivity times λ is 17.2 × 10⁻¹⁶ Ω m² in the ab plane and 9.23 along c, with a harmonic mean of 13.4.", "The remaining notes are on the crystal's structure and ground state.", "Only some starts reach its moments, and DFT often gives such a metal moments that the real one lacks, so this one's may not be real."]}, "run_times": {"this_property": ["r²SCAN single point with band energies, 15 runs (12 atoms, 864 k-points, spin-polarised): from 54 s (bands at 78 k-points) to 2.0 min (bands at 625 k-points) on 16 vCPUs (AMD EPYC), summing to 25 min.", "BoltzTraP2, band interpolation and Boltzmann transport, 4 runs (12 atoms, 16 bands): from 5 s (78 irreducible k-points) to 14 s (1,268 irreducible k-points) on 4 vCPUs (AMD EPYC), summing to 31 s.", "BoltzTraP2, band interpolation and Boltzmann transport (12 atoms, 16 bands, 3,749 irreducible k-points): 51 s on 32 vCPUs (Intel Xeon).", "Together these used 7.1 vCPU-hours."]}}